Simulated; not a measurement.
{"series": "Ru(CH2CHCHCH2)* → Ru* + CH2CHCHCH2*, on the clean faces of conductors", "what_changes": "the face", "about": "These values are gathered from the members' own records, and the series may have further members that aren't given here. A pair of members is compared in the methods that have both. The methods disagree on it if two put it in opposite orders, each by more than any stated margin, and it's otherwise too close to tell if one is within that margin. Signs are counted likewise. A percentage is null where the mean size is within the margin. Agreement between methods doesn't show that they're right.", "quantities": [{"quantity": "the reaction's energy, in eV", "methods_and_checks": ["Plane-wave PAW DFT. rev-vdW-DF2 made the structures and vibrations, from starts that learned potentials proposed, and r²SCAN+rVV10, optB88-vdW and RPBE are single points on those structures. optB88-vdW is close kin to rev-vdW-DF2, so their agreement shows little, and RPBE has no dispersion, so it binds large fragments too weakly. A star marks what is adsorbed. Each fragment is alone in its cell on a clean face, where a film that grows is crowded and rough. Energies are electronic, with no zero-point energy unless they say so. Against 9 binding energies of H, O and small molecules on Ru, Rh and Ir, derived from measurements, the mean absolute error was 0.33 eV (29% of the mean size) in rev-vdW-DF2, 0.49 (43%) in r²SCAN+rVV10, 0.33 (29%) in optB88-vdW and 0.29 (25%) in RPBE. In rev-vdW-DF2, all of them were too strong. RPBE's error is mostly that of NH₃ and two alkanes, which it binds too weakly or not at all. In rev-vdW-DF2, 7 differences between them of over 0.2 eV (0.61 on average) were 25% off, and 100% had the right sign. So rev-vdW-DF2 missed our pass mark (0.2 eV and 25%, with differences under 50% off and 85% right in sign). Trends between faces are barely tested. No measured case had a halogen, a precursor or a large ligand, or was on Mo or a compound. In all 26 whole reactions that were checked against tabulated enthalpies (of metal halides, carbonyls and RuO₄), all four methods put the way from the gaseous precursor to the film too far uphill, by a mean 1.6 to 1.9 eV a molecule (47% to 57% of the mean size). Their spread doesn't show this error, and how it's shared among the steps is unknown."], "members": [{"member": "Ru(0001)", "rev-vdW-DF2": -0.19, "r²SCAN+rVV10": -0.18, "optB88-vdW": -0.14, "RPBE": 0.12}, {"member": "Ru(10-11)", "rev-vdW-DF2": -0.16, "r²SCAN+rVV10": -0.19, "optB88-vdW": -0.04, "RPBE": 0.08}, {"member": "Ru(10-15)", "rev-vdW-DF2": -0.14, "r²SCAN+rVV10": -0.13, "optB88-vdW": -0.16, "RPBE": -0.21}], "agreement": {"margin": 0.05, "all methods but RPBE": {"on_each_member's_sign": {"agree": 2, "disagree": 0, "too_close_to_tell": 1}, "on_each_pair's_order": {"agree": 0, "disagree": 1, "too_close_to_tell": 2}}, "all methods": {"on_each_member's_sign": {"agree": 1, "disagree": 2}, "on_each_pair's_order": {"agree": 0, "disagree": 1, "too_close_to_tell": 2}}, "r²SCAN+rVV10 against rev-vdW-DF2": {"on_each_member's_sign": {"agree": 3, "disagree": 0}, "on_each_pair's_order": {"agree": 0, "disagree": 0, "too_close_to_tell": 3}, "mean_difference": -0.00333, "mean_absolute_difference_as_percent_of_the_mean_size": 10.2, "mean_absolute_difference_in_changes_between_members_as_percent_of_their_mean_size": null}, "optB88-vdW against rev-vdW-DF2": {"on_each_member's_sign": {"agree": 2, "disagree": 0, "too_close_to_tell": 1}, "on_each_pair's_order": {"agree": 0, "disagree": 0, "too_close_to_tell": 3}, "mean_difference": 0.05, "mean_absolute_difference_as_percent_of_the_mean_size": 38.8, "mean_absolute_difference_in_changes_between_members_as_percent_of_their_mean_size": null}, "RPBE against rev-vdW-DF2": {"on_each_member's_sign": {"agree": 1, "disagree": 2}, "on_each_pair's_order": {"agree": 0, "disagree": 0, "too_close_to_tell": 3}, "mean_difference": 0.16, "mean_absolute_difference_as_percent_of_the_mean_size": 126.5, "mean_absolute_difference_in_changes_between_members_as_percent_of_their_mean_size": null}}}, {"quantity": "the barrier, as the rise from the reactants to the highest of them, the top and the products, in eV", "methods_and_checks": ["Plane-wave PAW DFT. rev-vdW-DF2 made the structures and vibrations, from starts that learned potentials proposed, and r²SCAN+rVV10, optB88-vdW and RPBE are single points on those structures. optB88-vdW is close kin to rev-vdW-DF2, so their agreement shows little, and RPBE has no dispersion, so it binds large fragments too weakly. A star marks what is adsorbed. Each fragment is alone in its cell on a clean face, where a film that grows is crowded and rough. Energies are electronic, with no zero-point energy unless they say so. Against 15 barriers of small molecules on Ru, Rh, Ir and NiAl, derived from measurements (three are those of functionals that match molecular beams, one of them RPBE), the mean absolute error was 0.41 eV (46% of the mean size) in rev-vdW-DF2, 0.50 (55%) in r²SCAN+rVV10, 0.35 (39%) in optB88-vdW and 0.16 (18%) in RPBE. On average rev-vdW-DF2 put the 7 from the gas 0.56 eV (77%) too low, the 5 splittings on the surface 0.29 eV (31%) too low and the 3 recombinations 0.28 eV (22%) too high. In rev-vdW-DF2, 29 differences between them of over 0.2 eV (0.87 on average) were 58% off, and 86% had the right sign. So rev-vdW-DF2 missed our pass mark (0.2 eV and 25%, with differences under 50% off and 85% right in sign). RPBE met it. Trends between faces are barely tested. No measured case had a halogen, a precursor or a large ligand, or was on Mo or a silicide. In all 26 whole reactions that were checked against tabulated enthalpies (of metal halides, carbonyls and RuO₄), all four methods put the way from the gaseous precursor to the film too far uphill, by a mean 1.6 to 1.9 eV a molecule (47% to 57% of the mean size). Their spread doesn't show this error, and how it's shared among the steps is unknown."], "members": [{"member": "Ru(0001)", "rev-vdW-DF2": 0.42, "r²SCAN+rVV10": 0.46, "optB88-vdW": 0.44, "RPBE": 0.73}, {"member": "Ru(10-11)", "rev-vdW-DF2": 0.32, "r²SCAN+rVV10": 0.33, "optB88-vdW": 0.38, "RPBE": 0.48}, {"member": "Ru(10-15)", "r²SCAN+rVV10": 0.95, "optB88-vdW": 0.77, "RPBE": 0.81}]}]}